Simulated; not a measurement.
{"formula": "AgScP2Se6", "space_group": "P-31c", "property": "relaxed structure and formation energy", "method": {"name": "r²SCAN+rVV10", "program": "dft", "known_error": "On layered crystals in our tests, it missed measured formation enthalpies by 0.08 eV per atom and volumes by 1.9% on average. Its competing phases and elements may have used one too. Put on one zero, their energies agreed within 0.13 meV per atom in nine of ten, but about one magnetic run in fifty ended in another state."}, "notes": ["A learned potential took the relaxation's first steps, and DFT finished it. No distortion of lower symmetry was looked for, except any that an order of spins or orbitals brings, so the crystal may be unstable against one.", "The hull is built from a list of measured and predicted phases of these elements, in the same method. Most of those were relaxed by a learned potential and then loosely by DFT, which in a few left the potential's cell as it was.", "In our tests the cohesive energies of 22 transition metals missed by 0.4 eV per atom on average, and a compound carries its elements' errors in proportion.", "Through its 6 Se, Ag shares edges with 3 Sc, and corners with 6 P. Through its 6 Se, Sc shares edges with 3 Ag, and corners with 6 P. Through its 3 Se, P shares corners with 3 Ag and 3 Sc.", "Our list of phases has no other structure of this formula, so none was compared.", "r²SCAN+rVV10 puts Cu's and Ag's filled d levels too high, so such a compound's gap is typically 0.6 to 1.1 eV too narrow, and can close."], "structure": {"cell": {"a": 6.465, "c": 13.42}, "sites": [["Ag", "2c", "1/3", "2/3", 0.25], ["Sc", "2a", 0, 0, 0.25], ["P", "4f", "1/3", "2/3", 0.6668], ["Se", "12i", 0.0212, 0.3308, 0.6194]], "relaxed_in": "r²SCAN+rVV10", "before_relaxation": {"source": "a calculated one from the Materials Project", "space_group": "P-31c", "cell": {"a": 6.535, "c": 15.169}, "sites": [["Ag", "2c", "1/3", "2/3", 0.25], ["Sc", "2a", 0, 0, 0.25], ["P", "4f", "1/3", "2/3", 0.6758], ["Se", "12i", 0.024, 0.3286, 0.6331]]}}, "values": {"formation_energy_eV_per_atom": -0.629, "energy_above_hull_meV_per_atom": 0, "cohesive_energy_eV_per_atom": 3.7, "band_gap_eV": 1.73, "gap_is_direct": false, "least_direct_gap_eV": 1.8, "density_g_per_cm3": 4.71, "volume_Å3_per_atom": 24.29, "magnetic_order": "none", "dimensions_of_bonding": 2, "is_polar": false, "nearest_neighbours_Å": {"P–Se": 2.19, "Sc–Se": 2.72, "Ag–Se": 2.89}, "neighbours": {"Ag": "6 Se at 2.89 Å [AgSe₆ octahedron, angles 87 to 93°]", "Sc": "6 Se at 2.72 Å [ScSe₆ octahedron, angles 83 to 101°]", "P": "3 Se at 2.19 Å and 1 P at 2.23 Å", "Se": "1 P at 2.19 Å, 1 Sc at 2.72 Å and 1 Ag at 2.89 Å"}, "shortest_distances_of_other_pairs_Å": {"Ag–Sc": 3.73}, "lowest_mixture_of_other_formulas": [{"formula": "ScPSe4", "space_group": "P-1", "share_of_atoms": 0.6, "formation_energy_eV_per_atom": -0.862, "structure_is_by_analogy": true}, {"formula": "Ag2PSe3", "space_group": "P2_12_12_1", "share_of_atoms": 0.3, "formation_energy_eV_per_atom": -0.162, "structure_is_from": "the Materials Project"}, {"formula": "PSe", "space_group": "P2_1/c", "share_of_atoms": 0.1, "formation_energy_eV_per_atom": -0.082, "structure_is_from": "the Materials Project"}], "energy_above_that_mixture_meV_per_atom": -55}, "notes_on_the_results": {"notes": ["The strongest bonds, judged by their lengths, form layers, and the shortest contact between those is Se–Se at 3.82 Å.", "The formation energy is relative to fcc Ag, hcp Sc (ferromagnetic in r²SCAN+rVV10, unlike the real metal; the moments lower that metal by about 40 meV per Sc atom), black P (measured enthalpies usually start from red P or else from white P, which lies higher) and trigonal Se.", "No moments survive from a start with parallel spins.", "The band gap is indirect, from a point near k = (0.17, 0.17, 0.12) to a point near k = (0.37, 0.22, 0.04). At their nearest, the two edges' k-points lie 0.27 Å⁻¹ apart. The least direct gap lies at a point near k = (0.25, 0.25, 0.06). Here k is in the reciprocal axes of the conventional cell."]}, "run_times": {"relaxation_and_ground_state": ["r²SCAN+rVV10 single point (20 atoms, 32 k-points, spin-polarised): 21 s on 4 vCPUs (AMD EPYC).", "r²SCAN+rVV10 relaxation, 2 runs (20 atoms): 9 s (108 k-points, 2 steps) and 14 s (32 k-points, 7 steps) on 16 vCPUs (AMD EPYC).", "r²SCAN+rVV10 single point with band energies, 3 runs (20 atoms, 32 k-points): from 11 s (bands at 25 k-points) to 14 s (bands at 45 k-points) on 16 vCPUs (AMD EPYC), summing to 38 s.", "Together these used 18 vCPU-minutes."]}}